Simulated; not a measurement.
{"formula": "TiTe4", "space_group": "P4/mcc", "property": "phonon-limited electrical resistivity", "method": {"name": "Harmonic phonons and their coupling to the electrons by linear response in r²SCAN, without spin–orbit coupling, and then the Boltzmann equation, whose result our own script scales to the converged plasma energy", "program": "dft", "known_error": "In our tests it gave 0.35 to 1.6 times the measured resistivities of 37 compounds, and typically 0.85 times."}, "notes": ["The mesh of phonons stands for a supercell 12 Å wide. The electrons' smearing of 0.4 eV, with which the phonons were calculated, can hide a weak charge-density wave. For the sums over the Fermi surface, the phonons and their coupling were interpolated onto a much denser mesh.", "The resistivity that is given without an axis is the inverse of the conductivity's mean over directions, the mean free path is a mean too, and the plasma energy a root mean square.", "In our tests on 20 superconductors, λ in r²SCAN was typically 1.5 times the value inferred from experiment."], "caution": "Some of these results are doubtful; see the notes after them.", "values": {"resistivity_300K_microohm_cm": 96, "resistivity_by_axis_300K_microohm_cm": {"a": 90, "c": 110}, "resistivity_rise_300K_percent_per_K": 0.35, "resistivity_77K_microohm_cm": 19, "resistivity_of_8nm_wire_along_best_of_three_axes_300K_microohm_cm": 170, "current_weighted_mean_free_path_300K_nm": 6.4, "drude_lifetime_300K_fs": 13, "electronic_thermal_conductivity_by_wiedemann_franz_300K_W_per_m_K": 7.6, "plasma_energy_eV": 2.0, "plasma_energy_by_axis_eV": {"a": 1.9, "c": 2.0}, "root_mean_square_fermi_speed_1e6_m_per_s": 0.38, "states_of_both_spins_at_fermi_level_per_eV_per_atom": 0.31, "electron_phonon_coupling_lambda": 0.28, "transport_electron_phonon_coupling": 0.33, "phonon_energy_below_which_half_of_the_transport_coupling_lies_meV": 11, "phonon_energy_below_which_half_of_the_resistivity_at_77K_lies_meV": 8.6}, "structure": {"cell": {"a": 6.469, "c": 6.994}, "sites": [["Ti", "2a", 0, 0, 0.25], ["Te", "8m", 0.1408, 0.3251, 0]], "relaxed_in": "r²SCAN+rVV10", "starting_structure": "a calculated one, made by putting other elements into a structure from the Materials Project or the Crystallography Open Database and relaxing it with the learned potential PET-OMat"}, "ground_state": {"method": "r²SCAN+rVV10", "program": "dft", "energy_above_hull_meV_per_atom": 24, "magnetic_order": "none"}, "notes_on_the_results": {"notes": ["A separate calculation in PBEsol, with spin–orbit coupling, gave 62 μΩ cm at 300 K, so either value may be well off.", "The values aren't for the structure given, but for the one to which it relaxes again in r²SCAN without dispersion forces, where its volume is 3.1% larger.", "The density of states is averaged over much less than 0.1 eV, and a mean over that range differs from it.", "In μΩ cm, the resistivity is 1207 times the transport coupling, λ_tr, over the square of the plasma energy in eV, times 0.98 for how fully 300 K excites the phonons, and times 0.95 for the rest: the current favours the states that scatter least, and the bands change within kT of the Fermi level. The rise with temperature and the value at 77 K are by Ziman's formula, which at 77 K lay 10 to 80% above the full Boltzmann equation in our tests.", "The wire is a square one along c, the best of three directions at right angles, whose walls scatter every electron diffusely. Wires in other directions may differ: in our two tests on cubic metals, they gave up to 7% more in NiAl, and about twice as much in ReO₃.", "The mean free path isn't scaled to the converged plasma energy, and its convergence with the mesh for the Fermi surface wasn't checked. With an eighth of the points on the mesh for the Fermi surface, the resistivity comes out 8% lower, and changes by up to 11% along single directions, and the wire's differs by 13%. That is usually mostly the coarser mesh's own error, and no error bar. The density of states on the mesh for the Fermi surface is 5% below the converged one, so λ is probably about as much too low. The figure that is given for the states at the Fermi level is the converged one, and not the mesh's. The phonons' own mesh wasn't refined. At q = (0, 0, 0.5), q = (0.5, 0, 0) and q = (0.5, 0.5, 0.5) in the reciprocal axes of the cell that is given, where a distortion would double the primitive cell, the phonons are merely interpolated, so an instability there could be missed."]}, "run_times": {"this_property": ["r²SCAN single point, 2 runs (10 atoms): 4 s (36 k-points) and 19 s (288 k-points) on 4 vCPUs.", "r²SCAN relaxation (10 atoms, 128 k-points, 6 steps): 42 s on 4 vCPUs (Intel Xeon Platinum 8488C).", "r²SCAN DFPT electron–phonon coupling with its ground state, Boltzmann resistivity and Eliashberg equations (10 atoms, 108 k-points, 4-point q-mesh, 2,048-point fine k- and q-mesh): 18 min on 60 vCPUs (AMD EPYC).", "Together these used 18 vCPU-hours."]}}